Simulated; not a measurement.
{"formula": "Cu2ZnGeS4", "space_group": "I-4", "property": "barrier to an ion's migration", "of": {"ion": "Cu", "charge": 1, "mechanism": "vacancy", "path": "the easiest"}, "method": {"name": "r²SCAN in a supercell, on paths from nudged elastic bands in the learned potential PET-MAD", "program": "The DFT code, with UPET 0.3.1 and ASE 3.30 for the paths", "known_error": ""}, "notes": ["The barrier is the least energy, above the lowest form of one isolated vacancy, at which the hops that were found join into an endless path. The energy to make the vacancy, its binding to other defects, and zero-point motion are left out.", "The supercell has 64 atoms and repeats every 10.6 Å, with the crystal's lattice held. The vacancy is made by removing Cu⁺, against a uniform background charge, so no polaron goes with it.", "The potential's own figures and the size corrections come from structures that the learned potential PET-MAD relaxed and DFT didn't. The potential was trained on r²SCAN, and has no notion of charge.", "Each energy has its own size correction, for the strain between the defect and its periodic copies, which the potential finds in a cell of 320 atoms.", "An element's sites are numbered in the order in which the structure lists them.", "The search follows a limited number of forms and hops, and can miss a lower path.", "Fixed settings of the search for hops, unless a run says otherwise: BFGS relaxes the defect's forms to 0.015 eV/Å or for 150 steps, whichever comes first. Each hop is first relaxed halfway along, in up to 5 of the roomiest ways past the atoms in between. Only hops that may bear on a barrier, and a few more, get a band, by one of those ways. Another way gets one only if its middle lies below that band's top, so a lower way can be missed. A band starts with 5 to 9 images between its ends, and has springs of 1 eV/Å² and the improved tangent. FIRE moves it to 0.3 eV/Å or for 25 steps, and then, with its top image climbing and looser limits for the others, to 0.04 eV/Å or for 80 steps. A band that passes a resting place is split there. A top image that hasn't settled is then moved on its own, by BFGS. A hop is given up if its ends relax to other places, if over 0.12 eV/Å is left on its top image, or if an atom jumps over 2.2 Å between images. In a larger cell BFGS relaxes each form and saddle to 0.01 eV/Å or for 110 steps, with a saddle kept from moving along its unstable mode, or along its band if none is found. It counts as lost there if its fastest atom's distance to one of its 4 nearest neighbours changes by over 0.3 Å. Any band still running 120 minutes into the search is stopped, and so is any relaxation at 180 minutes.", "Fixed settings of the denser bands in PET-MAD: up to 12 hops that still have no saddle, and may decide the easiest path or the barrier that was asked for, get such bands from two starts, and keep the lower. Those have 7 to 35 images between their ends, whatever number the run has set, and springs of 5 eV/Å². FIRE moves them whole for up to 250 steps, and only then do their top images climb, by BFGS. They are given up 220 minutes into the search, and in this potential the search's other two limits on time are 180 minutes longer than usual.", "Fixed settings of DFT's correction of a hop: it takes up to 10 quasi-Newton steps, which start from the potential's force constants and move no atom over 0.2 Å. They end once the next is predicted to change the energy by under 0.02 eV, or 0.06 after the last that is allowed, and that change is added. A saddle whose first forces reach 0.15 eV/Å (rms) is also tested by a step off it, if any step is left.", "The remaining notes are on the crystal's structure and ground state.", "r²SCAN puts Cu's and Ag's filled d levels too high, so such a compound's gap is typically 0.6 to 1.1 eV too narrow, and can close."], "values": {"barrier_eV": 1.01, "path_crosses_the_crystal": "in all three directions", "hops_calculated_in_DFT": [{"between": "Cu2 and Cu1", "length_Å": 3.74, "direction": "along ⟨201⟩", "saddle_above_the_lowest_form_eV": 1.01}], "energy_above_the_lowest_form_eV": {"Cu2": 0.0, "Cu1": 0.02}, "neighbours_of_the_moving_ion": {"at_the_limiting_saddle": "3 S at 2.18 to 2.47 Å and 1 Ge at 2.73 Å", "nearest_other_atom_there": "S at 2.80 Å", "nearest_S_there_had_they_not_moved": "1.94 to 2.59 Å", "nearest_S_when_it_is_on_its_lattice_site": "4 at 2.28 Å"}, "size_correction_in_the_barrier_eV": -0.01, "by_the_learned_potential_alone": {"barrier_eV": 0.97, "energies_along_the_limiting_hop_without_size_correction_eV": [0.0, 0.21, 0.67, 0.98, 0.95, 0.84, 0.52, 0.19, 0.03], "limiting_hop_bows_by_Å": 0.7}}, "structure": {"cell": {"a": 5.308, "c": 10.526}, "sites": [["Cu", "2a", 0, 0, 0], ["Cu", "2c", 0, 0.5, 0.25], ["Zn", "2b", 0, 0, 0.5], ["Ge", "2d", 0, 0.5, 0.75], ["S", "8g", 0.2423, 0.2501, 0.8729]], "relaxed_in": "r²SCAN", "starting_structure": "a calculated one from the Materials Cloud three-dimensional crystals database, as copied in the data set Massive Atomic Diversity"}, "ground_state": {"method": "r²SCAN", "program": "dft", "energy_above_hull_meV_per_atom": 0, "magnetic_order": "none"}, "notes_on_the_results": {"notes": ["As the potential relaxes it, without DFT, the vacancy is lowest at Cu2. It is 0.02 eV higher at Cu1.", "For the lowest vacancy and the other form, DFT's energy is that of a structure which the potential relaxed and DFT didn't, since DFT's forces on it were already small.", "On the potential's vacancy and saddle, r²SCAN found forces of 0.05 eV/Å (rms). Relaxing the saddle in r²SCAN moved atoms by up to 0.12 Å. That took 1 step for the saddle.", "Of 3 candidate hops, the potential has a finished band for each. With no correction for the cell's size, it has the limiting hop's top at 0.98 eV. The lowest hops that this calculation left to the potential are one from Cu2 to Cu2, of 5.31 Å along a, with its top at 1.24 eV; one from Cu1 to Cu1, of 5.31 Å along a, at 1.49 eV.", "In the supercell the potential has 0.98 eV for the saddle that limits its own easiest path, and on the same structures, with no atom moved, a second potential, PET-OMat, has 0.98 eV."]}, "run_times": {"this_property": ["The learned potential PET-MAD, relaxations and nudged elastic bands for a vacancy's hops, then single points of the smaller cell in PET-OMat (63 atoms, at least 3 paths, minima and saddles relaxed again with 319 atoms): 3.0 min on 16 vCPUs (AMD EPYC).", "The learned potential PET-MAD, finite-difference Hessian to precondition DFT's steps, 3 runs (63 atoms): 39 to 42 s each on 4 vCPUs (AMD EPYC), summing to 2.0 min.", "r²SCAN single point, 4 runs (63 atoms, 1 k-point, charged cell): 24 to 27 s each on 4 vCPUs (AMD EPYC), summing to 1.7 min.", "Together these used 63 vCPU-minutes."]}}